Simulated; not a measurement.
{"formula": "NbO2", "space_group": "I4_1/a", "property": "point defect", "of": {"defect": "interstitial H"}, "method": {"name": "r²SCAN supercell at one k-point, searched from several starting structures in PBEsol, corrected for its size, and set against HSE06's band edges, with the energies of the states that are stable or nearly so from a larger supercell of 192 atoms", "program": "VASP 6.6.1, with our DFT code for the band edges and the permittivity, and pydefect 0.10.1 for the correction", "known_error": "Hydrogen's levels were 0.07 eV from measured ones on average in eight semiconductors; formation energies were 0.5 eV off for Schottky and Frenkel pairs, nearly all in halides, and a like calculation of neutral oxygen vacancies was 0.8 eV off; those tests had no larger supercell."}, "notes": ["Charges from +1 to −1 were calculated, in a supercell of 96 atoms whose images lie 10.2 Å apart. There, at one mean-value k-point, away from Γ, VASP relaxed 41 defect structures with PBEsol, and then, with r²SCAN, the best at each charge that the defect held. A relaxation stops, often at its first step in the second functional, once it is predicted to gain under 4 meV more in the first or 8 meV in the second, and that gain is counted. One that runs out of steps may have up to 50 meV left. The size correction (after Kumagai and Oba) uses a static permittivity of 22 to 35 by axis.", "H₂ is taken as no richer than at 1000 K and 1 bar, and all else is at 0 K. Steam and hydrogen's other gaseous compounds are counted only as solids at 0 K, so in a crystal that hydrogen reduces easily the true formation energy is higher.", "Only its likeliest places were calculated, so a lower one may have been missed. Only the nearest neighbours are listed, so longer bonds may be left out."], "caution": "Some of these results are doubtful; see the notes after them.", "structure": {"origin_choice": 2, "cell": {"a": 13.728, "c": 5.99}, "sites": [["Nb", "16f", 0.114, 0.1245, 0.4736], ["Nb", "16f", 0.1251, 0.3845, 0.2205], ["O", "16f", 0.0127, 0.3743, 0.9899], ["O", "16f", 0.0258, 0.3757, 0.5031], ["O", "16f", 0.125, 0.0129, 0.2573], ["O", "16f", 0.125, 0.0239, 0.7486]], "relaxed_in": "r²SCAN", "starting_structure": "a measured one from the Crystallography Open Database"}, "values": {"host_band_gap_eV": 1.5, "stable_charges": [1, -1], "further_charges_may_be_stable": true, "transition_levels": [{"charges": "+1/-1", "above_valence_band_eV": 1.23, "below_conduction_band_eV": 0.27}], "formation_energy_with_fermi_level_at_valence_band_top_eV": {"+1": 0.55, "-1": 3.02}, "formation_energy_with_fermi_level_in_mid_gap_eV": 1.3, "growth_for_these_energies": {"favours_the_defect": "most", "chemical_potentials_from_elements_at_0_K_eV": {"H": -0.71}, "in_equilibrium_with": ["H₂ gas at 1000 K and 1 bar"]}}, "ground_state": {"method": "r²SCAN", "program": "our DFT code", "energy_above_hull_meV_per_atom": 0, "magnetic_order": "none"}, "notes_on_the_results": {"notes": ["The perfect crystal gains by a distortion that a defect or a carrier set off in another calculation, so it is probably unstable at 0 K, and these numbers are for the undistorted form.", "Aligned by the mean electrostatic potential, HSE06's valence-band top lies 0.48 eV below r²SCAN's, and its conduction-band bottom 0.33 eV above r²SCAN's, whose gap is 0.70 eV with the supercell's settings. Unless it is said below, a deep level stays put while those edges move, so its depth changes by that edge's shift.", "With r²SCAN, VASP also relaxed the states that are stable or nearly so in a larger supercell, of 192 atoms whose images lie 13.2 Å apart, and corrected them likewise. That changed their energies by +0.02 eV at +1, +0.10 eV at 0 and −0.38 eV at −1. The results include those changes, while the structures and any other state's energy are the first cell's. Counting from the valence-band top, the first cell alone gave (+1/0) not settled; (0/−1) not settled.", "The level (+1/−1) is where those two charges cross, but the charge 0 may be stable between them, since no state was found that holds its electron, but with a calculated band mass of 8.5 free-electron masses that would be bound too tightly for a hydrogen-like model. The charge of −1 may not be stable at all, since the state at a charge of 0 may lie lower.", "At a charge of +1, it has 1 O at 0.99 Å. At a charge of −1, it has 2 Nb at 1.93 Å and 3 O at 2.12 to 2.23 Å.", "These further numbers aren't settled. By r²SCAN's own states, at +1, 0 and −1, (+1/0) lies 0.49 eV inside the conduction band.", "Another form of this crystal is 3 meV per atom lower, so this one may be unstable to a distortion that this supercell can't hold.", "The remaining notes are on the crystal's structure and ground state.", "At its size, the gap in r²SCAN is typically 20 to 40% too narrow, by our tests, and can be under half the real one."]}, "run_times": {"this_property": ["Our DFT code, r²SCAN single point (48 atoms, 24 k-points): 17 s on 4 vCPUs (AMD EPYC).", "Our DFT code, HSE06 single point with band energies, 2 runs (48 atoms, 24 k-points): 2.1 min (bands at 1 k-point) and 3.0 min (bands at 2 k-points) on 32 vCPUs (AMD EPYC).", "Our DFT code, r²SCAN single point with band energies (48 atoms, 45 k-points, bands at 4 k-points): 8 s on 16 vCPUs (AMD EPYC).", "Our DFT code, r²SCAN DFPT Γ-point phonons, permittivity and Born charges with their ground state (48 atoms, 81 k-points, 81-point k-mesh for the density and further k-points of its own for the field's response): 5.2 min on 16 vCPUs (AMD EPYC 9R45).", "pydefect, finite-size charge corrections, 44 runs: 2 to 5 s each on 4 vCPUs, summing to 1.8 min.", "Its runs, timed or not, include those on the perfect crystal, and any on an element, but not those behind its hull of competing phases."]}}